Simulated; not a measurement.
{"formula": "CrRhP", "space_group": "Pnma", "property": "plasma frequency and Fermi velocity", "method": {"name": "r²SCAN", "program": "The DFT code and BoltzTraP2 26.3.1", "known_error": "In our tests on 28 metals, its plasma frequencies missed the measured ones by 13% in the median and were mostly too high, most of all in the magnets Fe and FeSn, at 1.7 and 2.6 times the measured."}, "notes": ["BoltzTraP2 interpolated the bands from 476 irreducible k-points. The sums over the Fermi surface are at 300 K, without spin–orbit coupling, averaged over magnetic domains. The plasma frequency is Drude's, unscreened. All electrons are taken to have one mean free path λ, which isn't calculated. Correlations that make electrons heavier are left out.", "These are the figures of the magnetic order that is given, and can change much with that order.", "The remaining notes are on the crystal's structure and ground state.", "r²SCAN can give a metal moments that are too large, or that the real one lacks, and can choose the wrong order.", "r²SCAN's large moments on Cr made several metals' volumes over 5% too large in our tests."], "caution": "Some of these results are doubtful; see the notes after them.", "structure": {"cell": {"a": 6.184, "b": 3.674, "c": 7.107}, "sites": [["Cr", "4c", 0.0239, 0.25, 0.1612], ["Rh", "4c", 0.1516, 0.25, 0.5701], ["P", "4c", 0.2687, 0.25, 0.8747]], "relaxed_in": "r²SCAN", "starting_structure": "a calculated one from the Open Quantum Materials Database"}, "values": {"plasma_frequency_eV": 0.64, "rms_fermi_velocity_1e5_m_per_s": 1.41, "resistivity_times_mean_free_path_1e-16_ohm_m2": 203, "lowest_plasma_frequency_eV": 0.61, "highest_plasma_frequency_eV": 0.66, "resistivity_times_mean_free_path_along_best_axis_1e-16_ohm_m2": 181, "resistivity_times_mean_free_path_along_worst_axis_1e-16_ohm_m2": 239}, "ground_state": {"method": "r²SCAN", "program": "dft", "energy_above_hull_meV_per_atom": 0, "magnetic_order": "antiferromagnetic"}, "notes_on_the_results": {"notes": ["The plasma frequency is 0.66 eV along a, 0.65 along c and 0.61 along b, with a root mean square of 0.64. On their own k-mesh, these sums have 0.11 states per eV and atom at the Fermi level.", "The resistivity times λ is 181 × 10⁻¹⁶ Ω m² along b, 197 along a and 239 along c, with a harmonic mean of 203.", "In this method it has few carriers, whose number rests on a slight overlap of the bands, so these figures are only rough.", "The remaining notes are on the crystal's structure and ground state.", "In its magnetic order, a distortion shifts atoms by up to 0.03 Å, which is averaged out in the structure that is given.", "The ground state's bands, in r²SCAN, touch or overlap only slightly, and that functional can close a real gap."]}, "run_times": {"this_property": ["r²SCAN single point with band energies, 6 runs (24 atoms, 294 k-points, spin-polarised): from 52 s (bands at 72 k-points) to 2.6 min (bands at 320 k-points) on 16 vCPUs (AMD EPYC), summing to 10 min.", "BoltzTraP2, band interpolation and Boltzmann transport, 3 runs (24 atoms, 16 bands): from 3 s (72 irreducible k-points) to 4 s (476 irreducible k-points) on 4 vCPUs (Intel Xeon), summing to 10 s.", "Together these used 2.8 vCPU-hours."]}}